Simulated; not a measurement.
{"formula": "ZrO2", "space_group": "P4_2/nmc", "property": "point defect", "of": {"defect": "Fe on Zr's site"}, "method": {"name": "HSE06 supercell at one k-point, with the atoms relaxed from where r²SCAN left them after a search in PBEsol, and corrected for its size, with r²SCAN's changes of energy in a larger supercell of 144 atoms", "program": "VASP 6.6.1, with our DFT code for the band gap and the permittivities, and pydefect 0.10.1 for the correction", "known_error": "Twelve levels of V to Ni in five semiconductors, none an oxide or halide, lay 0.2 eV too near the valence band on average and up to 0.75; those tests had no larger supercell and no relaxation in the hybrid."}, "notes": ["Charges from +4 to −4 were calculated, in a supercell of 60 atoms whose images lie 9.6 Å apart. There, at one mean-value k-point, away from Γ, VASP relaxed 51 defect structures with PBEsol, and then, with r²SCAN, the best at each charge that the defect held. A relaxation stops, often at its first step in the second functional, once it is predicted to gain under 4 meV more in the first or 8 meV in the second, and that gain is counted. One that runs out of steps may have up to 50 meV left. The size correction (after Kumagai and Oba) uses a static permittivity of 18 to 75 by axis.", "VASP then relaxed the perfect cell and ten of the defect's structures in HSE06, on the same lattice. The perfect cell's atoms moved by up to 0.01 Å, which gained 0.01 eV, and the defect's structures were given the same moves beforehand. The valence-band top is the perfect cell's highest level, moved by r²SCAN's step from its k-point to the true top. The gap of 5.73 eV is HSE06's by our DFT code on r²SCAN's structure, plus the 0.02 eV by which relaxing widened it at the cell's k-point.", "Where Fe has a partly filled d or f shell, its levels are less sure, since its starting structures and spins are r²SCAN's, and a hybrid too can misplace such a shell.", "Only the nearest neighbours are listed, so longer bonds may be left out.", "The remaining notes are on the crystal's structure and ground state.", "The gap in r²SCAN is typically 20 to 30% too narrow, by our tests."], "caution": "Some of these results are doubtful; see the notes after them.", "values": {"host_band_gap_eV": 5.73, "stable_charges": [4, 3, -1, -2], "transition_levels": [{"charges": "+4/+3", "above_valence_band_eV": 0.34, "below_conduction_band_eV": 5.38}, {"charges": "+3/-1", "above_valence_band_eV": 0.94, "below_conduction_band_eV": 4.79}, {"charges": "-1/-2", "above_valence_band_eV": 3.41, "below_conduction_band_eV": 2.31}], "capture_of_a_carrier": {"charge_before": -2, "captures": "hole", "zero_phonon_line_eV": 3.41, "relaxation_energy_eV": 1.11, "mean_phonon_energy_meV": 64, "huang_rhys_factor": 17.4, "classical_barrier_to_nonradiative_capture_eV": 1.19, "emission_peak_if_radiative_eV": 2.3, "emission_width_at_300_K_eV": 0.68}}, "structure": {"origin_choice": 2, "cell": {"a": 3.601, "c": 5.228}, "sites": [["Zr", "2a", 0.75, 0.25, 0.75], ["O", "4d", 0.25, 0.25, 0.0532]], "relaxed_in": "r²SCAN", "starting_structure": "a calculated one from the Materials Project"}, "ground_state": {"method": "r²SCAN", "program": "our DFT code", "energy_above_hull_meV_per_atom": 27, "magnetic_order": "none"}, "notes_on_the_results": {"notes": ["With r²SCAN, VASP also relaxed the states that are stable or nearly so in a larger supercell, of 144 atoms whose images lie 12.7 Å apart, and corrected them likewise. That changed their energies by +0.68 eV at +4, +0.40 eV at +3, +0.59 eV at +2, +0.01 eV at +1, +0.09 eV at 0, +0.05 eV at −1, +0.06 eV at −2, +0.27 eV at −3 and +0.47 eV at −4. HSE06 wasn't run in that cell, and its energies at those charges are given the same changes. A still larger cell might move a level by up to as much again, either way.", "As the Fermi level rises through the gap, the defect's charge goes from +4 to +3, then −1, then −2. (+4/+3) lies 0.34 eV above the valence-band top and 5.38 eV below the conduction-band bottom. (+3/−1) lies 0.94 eV above the valence-band top and 4.79 eV below the conduction-band bottom. It takes more than one electron at once (negative U), and there the charge +2 lies 1.26 eV higher, +1 lies 0.24 eV higher and 0 lies 0.27 eV higher. (−1/−2) lies 3.41 eV above the valence-band top and 2.31 eV below the conduction-band bottom.", "Counting from the valence-band top, the study from r²SCAN's energies, in HSE06's gap of 5.71 eV on r²SCAN's structure, has (+4/+3) at 0.96 eV; (+3/+1) at 0.98 eV; (+1/−1) at 1.48 eV; (−1/−2) at 3.83 eV; (−2/−4) at 5.71 eV.", "At a charge of −2, with four unpaired electrons and 95% of the atoms' spin on one Fe, it has 6 O at 2.08 to 2.57 Å, where Zr had 8 O at 2.07 to 2.41 Å. At a charge of −1, with five unpaired electrons and 88% of the atoms' spin on one Fe, it has 4 O at 1.94 Å, where Zr had 8 O at 2.07 to 2.41 Å. At a charge of +3, with one unpaired electron and 77% of the atoms' spin on one Fe, it has 6 O at 1.68 to 2.54 Å, where Zr had 8 O at 2.07 to 2.41 Å, and lies 0.7 Å off the site, and one O atom has moved 1.2 Å towards the defect's site. At a charge of +4, it has 6 O at 1.67 to 2.46 Å, where Zr had 8 O at 2.07 to 2.41 Å, and lies 0.7 Å off the site, and one O atom has moved 1.1 Å towards the defect's site.", "The defect's own relaxation in HSE06 gained 0.16 eV at +4, 0.10 eV at +3, 0.04 eV at +2, 0.03 eV at +1, 0.01 eV at 0, 0.01 eV at −1, 0.03 eV at −2, 0.06 eV at −3 and 0.05 eV at −4.", "At a charge of −2 the defect can capture a hole from the valence-band top, which frees 3.41 eV. The atoms then move, by 2.0 amu^½ Å in mass-weighted distance, and give 1.11 eV to phonons, so the emission peaks at 2.30 eV. Of that relaxation, 0.42 eV is the correction for the cell's size, mostly for the ions' polarisation beyond it. The motion and its forces are only those within the cell. By the forces that set off that motion, the phonons' mean energy is 64 meV, and so the Huang–Rhys factor is 17. That makes the band 0.63 eV wide at half its height in the cold, and 0.68 eV at 300 K. The two states' parabolas cross 1.2 eV up, which is the classical barrier to capture without light. Any error in HSE06's gap passes into these energies. Stiff modes rule the phonons' mean energy, so the Huang–Rhys factor is a lower bound. This isn't the light of a transition within Fe's own d or f shells, which wasn't calculated. In our one test, HSE06 put the emission of C in GaN 0.6 eV too low.", "HSE06 often makes so wide a gap too narrow, by a few tenths of an eV or, in the widest, by over 2 eV, so levels may lie further from one edge or both than is given, and one just inside the true gap may be missed.", "The remaining notes are on the crystal's structure and ground state.", "The crystal lies 27 meV per atom above another structure of this formula, a measured one (COD 2300296) in space group P2_1/c."]}, "run_times": {"this_property": ["Our DFT code, r²SCAN single point (6 atoms, 150 k-points): 6 s on 4 vCPUs (Intel Xeon).", "Our DFT code, HSE06 single point with band energies (6 atoms, 72 k-points, bands at 4 k-points): 11 s on 16 vCPUs (AMD EPYC).", "Our DFT code, r²SCAN single point with band energies (6 atoms, 256 k-points, bands at 4 k-points): 9 s on 4 vCPUs (Intel Xeon).", "Our DFT code, r²SCAN DFPT Γ-point phonons, permittivity and Born charges with their ground state (6 atoms, 150 k-points, further k-points of its own for the field's response): 19 s on 4 vCPUs (AMD EPYC).", "pydefect, finite-size charge corrections, 81 runs: 1 to 4 s each on 4 vCPUs, summing to 3.7 min.", "Its runs, timed or not, include those on the perfect crystal, and the semilocal search for the defect's structures."]}}